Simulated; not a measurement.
{"formula": "ZnFe2O4", "space_group": "Fd-3m", "property": "relaxed structure and ground state", "method": {"name": "PBE", "program": "dft", "in_general": "The crystal is relaxed with density functional theory in a plane-wave PAW code, using PBE, a GGA functional, with spin. DFT starts from a learned potential's guess (PET-MAD or PET-OMat) where that lies near the starting structure, and from the starting structure too where the guess goes far. A few collinear magnetic orders are tried wherever a moment survives, and the relaxation keeps the starting symmetry unless such an order lowers it. All this is at 0 K, for perfectly ordered crystals, without zero-point energy, spin–orbit coupling, a Hubbard U or long-range dispersion forces."}, "values": {"volume_Å3_per_atom": 10.94, "density_g_per_cm3": 5.23, "formation_energy_eV_per_atom": -1.254, "band_gap_eV": 0.37, "least_direct_gap_eV": 0.37, "magnetic_order": "antiferromagnetic", "net_spin_moment_μB_per_formula_unit": 0.0, "largest_atomic_spin_moment_μB": 3.62}, "structure": {"origin_choice": 2, "cell": {"a": 8.493}, "sites": [["Zn", "8a", 0.125, 0.125, 0.125], ["Fe", "16d", 0.5, 0.5, 0.5], ["O", "32e", 0.2608, 0.2608, 0.2608]], "relaxed_in": "PBE", "starting_structure": "a measured one from the Crystallography Open Database", "before_relaxation": {"space_group": "Fd-3m", "origin_choice": 2, "cell": {"a": 8.441}, "sites": [["Zn", "8a", 0.125, 0.125, 0.125], ["Fe", "16d", 0.5, 0.5, 0.5], ["O", "32e", 0.2605, 0.2605, 0.2605]]}}, "measured": ["Measured at an unlisted temperature: a = 8.441 Å (Levy et al., Physics and Chemistry of Minerals, 2000; COD 9006893). The relaxed volume is 1.9% larger. In the measured cell, the relaxed fractional coordinates put every atom within 0.01 Å of its measured place."], "notes_on_the_results": {"notes": ["Relaxed ZnFe₂O₄: space group Fd-3m, 14 atoms in the primitive cell, 10.94 Å³ per atom, 5.23 g/cm³", "Neighbours: Zn has 4 O at 2.00 Å [ZnO₄ tetrahedron]. Fe has 6 O at 2.04 Å [FeO₆ octahedron, angles 85 to 95°]. O has 1 Zn at 2.00 Å and 3 Fe at 2.04 Å. The shortest Fe–Fe distance is 3.00 Å, Zn–Fe 3.52 Å and Zn–Zn 3.68 Å.", "Formation energy: −1.254 eV per atom, from hcp Zn (space group P6_3/mmc), ferromagnetic bcc Fe (space group Im-3m) and O₂ molecules.", "Magnetism: antiferromagnetic, with no net moment. Spins are opposed in 2/3 of the Fe–Fe pairs at 3.00 Å. The spins form (210) layers 0.9 Å apart, two up and two down. The moments within atomic spheres, whose radii are about 0.4 of each atom's shortest bond and so grow with it, are Fe ±3.62, O ±0.08 μB.", "This is the lowest state found from 14 collinear starts. On the structure relaxed from parallel spins, rougher runs with fewer k-points give the states these energies in meV per Fe, by the share of Fe–Fe pairs that are opposed: this order (2/3 at 3.01 Å and 1/3 at 5.22 Å), −136; 2/3 at 3.01 Å and 2/3 at 5.22 Å, −121; 1/3 at 3.01 Å and 2/3 at 5.22 Å, −92; half at 3.01 Å and half at 5.22 Å, −90; parallel, 0. With each relaxed and with the full k-points, this state lies 145 meV per Fe below parallel spins. The list leaves out the state without moments, which lies at +502. In the list, the states at −121, −92, −90 and 0 are metals.", "This order strains the crystal by up to 0.6% and shifts atoms by up to 0.02 Å, which is averaged out in the structure above. Before that averaging, Fe has 6 O (2 at 2.02, 2 at 2.03 and 2 at 2.05 Å).", "Band gap (PBE): 0.37 eV, direct. That is in the zone of the magnetic cell, which is twice as large as the crystal's primitive cell and folds its bands."]}, "run_times": {"this_calculation": ["PBE single point, 20 runs: from 5 s (14 atoms, 5×5×5 k-mesh, light settings) to 1.7 min (28 atoms, 64 k-points, spin-polarised, light settings) on 4 vCPUs (Intel Xeon), summing to 8.1 min.", "PBE single point (28 atoms, 150 k-points, spin-polarised): 29 s on 16 vCPUs (Intel Xeon).", "PBE relaxation, 3 runs (spin-polarised): from 29 s (14 atoms, 6×6×6 k-mesh, 6 steps) to 74 s (28 atoms, 64 k-points, 6 steps) on 16 vCPUs (Intel Xeon), summing to 2.3 min.", "PBE relaxation (14 atoms, 6×6×6 k-mesh, 6 steps): 19 s on 4 vCPUs (Intel Xeon).", "PBE single point with band energies, 2 runs (28 atoms, 150 k-points, spin-polarised): 57 s (bands at 12 k-points) and 1.8 min (bands at 66 k-points) on 16 vCPUs (Intel Xeon).", "Together these used 2.0 vCPU-hours."]}}